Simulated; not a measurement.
{"formula": "HoNiSb", "space_group": "F-43m", "property": "relaxed structure and ground state", "method": {"name": "r²SCANh", "program": "our DFT code", "in_general": "The crystal is relaxed with density functional theory in our DFT code, a plane-wave PAW code, using r²SCANh, a hybrid of r²SCAN with a tenth of exact exchange, with spin. DFT starts from a learned potential's guess (PET-MAD or PET-OMat) where that lies near the starting structure, and from the starting structure too where the guess goes far. A few collinear magnetic orders are tried wherever a moment survives, and the relaxation keeps the starting symmetry unless such an order lowers it. All this is at 0 K, for perfectly ordered crystals, without zero-point energy, spin–orbit coupling, a Hubbard U or long-range dispersion forces. Here r²SCAN relaxes each crystal first and searches its magnetic orders. r²SCANh then relaxes it again on a coarser k-mesh, and its energy is corrected to the usual mesh by the change that r²SCAN shows between the two. That leaves an error of about 2 meV per atom in an insulator, and up to 20 in a metal. Where both functionals give a crystal no moments and a gap of over 0.15 eV, and r²SCAN shows that the coarser mesh displaces its structure, that is corrected in the same way.", "caveats": ["Elemental Ni's magnetic order and energy are in doubt, since its d orbitals have several states. In our tests in HSE06, a ferromagnet of lower symmetry lay 0.05 eV per atom below the cubic one that was compared.", "Holding 4f in the core can leave false steps in formation energy against La and Lu, which keep it in the valence. We haven't measured them in r²SCANh. A frozen 4f shell overstates the lanthanides' contraction. In our r²SCAN tests against measured cells, insulators' volumes were typically 2% too large with Pr or Nd and 1 to 2% too small with Dy to Tm, against 0.5% too large with Y, La or Lu.", "Our PAW files hold the 4f electrons of Ho in the core, as those of a trivalent ion, so its 4f moments and levels are left out unless a method treats that shell by name."]}, "notes": ["Ho is calculated as trivalent, with its 4f electrons held in the core, so their moment and levels are left out. Its PAW file is pslibrary's, regenerated by Quantum ESPRESSO 7.5's atomic code with an added f projector that was set by agreement with VASP.", "Holding 4f in the core can leave false steps in formation energy against La and Lu, which keep it in the valence. We haven't measured them in r²SCANh. A frozen 4f shell overstates the lanthanides' contraction. In our r²SCAN tests against measured cells, insulators' volumes were typically 2% too large with Pr or Nd and 1 to 2% too small with Dy to Tm, against 0.5% too large with Y, La or Lu.", "Elemental Ni's magnetic order and energy are in doubt, since its d orbitals have several states. In our tests in HSE06, a ferromagnet of lower symmetry lay 0.05 eV per atom below the cubic one that was compared."], "structure": {"cell": {"a": 6.274}, "sites": [["Ho", "4a", 0, 0, 0], ["Ni", "4c", 0.25, 0.25, 0.25], ["Sb", "4b", 0.5, 0.5, 0.5]], "relaxed_in": "r²SCANh", "starting_structure": "a measured one from the Crystallography Open Database", "before_relaxation": {"space_group": "F-43m", "cell": {"a": 6.29}, "sites": [["Ho", "4a", 0, 0, 0], ["Ni", "4c", 0.25, 0.25, 0.25], ["Sb", "4b", 0.5, 0.5, 0.5]]}}, "values": {"volume_Å3_per_atom": 20.58, "density_g_per_cm3": 9.29, "formation_energy_eV_per_atom": -1.078, "band_gap_eV": 0.68, "least_direct_gap_eV": 1.67, "magnetic_order_without_4f_moments": "none"}, "measured": ["Measured at an unlisted temperature: a = 6.290 Å (Proc. Rare Earth Res. Conf., 11th 2, 642, 1974; COD 1537832). The relaxed volume is 0.8% smaller."], "notes_on_the_results": {"notes": ["Relaxed HoNiSb: space group F-43m, 3 atoms in the primitive cell, 20.58 Å³ per atom, 9.29 g/cm³", "Neighbours: Ho has 4 Ni at 2.72 Å and 6 Sb at 3.14 Å. Ni has 4 Ho at 2.72 Å and 4 Sb at 2.72 Å. Sb has 4 Ni at 2.72 Å and 6 Ho at 3.14 Å.", "Formation energy: −1.078 eV per atom, from hcp Ho (space group P6_3/mmc, with weak ferromagnetic 5d moments in r²SCANh), ferromagnetic fcc Ni (space group Fm-3m) and rhombohedral Sb (space group R-3m).", "Magnetism: no moments. Ho's 4f moment is left out, since its 4f electrons are held in the core. No lower state with moments came from a search in r²SCAN, or from a start with high spins in r²SCANh.", "r²SCAN had relaxed the crystal to 20.70 Å³ per atom.", "Band gap (r²SCANh): 0.68 eV, indirect, from Γ to X. The least direct gap is 1.67 eV, at a point near k = (0.17, 0.06, 0). On this structure r²SCAN's gap is 0.40 eV, and its least direct gap is 1.33 eV. Here k is in the reciprocal axes of the conventional cell."]}, "run_times": {"this_calculation": ["The learned potential PET-OMat, first guess at the structure, which DFT may not use (3 atoms): 7 s on 4 vCPUs (Intel Xeon).", "Our DFT code, r²SCAN single point, 5 runs (3 atoms): from 3 s (5×5×5 k-mesh) to 9 s (5×5×5 k-mesh, spin-polarised) on 4 vCPUs, summing to 29 s.", "Our DFT code, r²SCAN relaxation (3 atoms, 7×7×7 k-mesh, 4 steps): 8 s on 4 vCPUs (AMD EPYC).", "Our DFT code, r²SCANh single point, 4 runs (3 atoms): from 7 s (6×6×6 k-mesh) to 32 s (5×5×5 k-mesh, spin-polarised) on 16 vCPUs, summing to 84 s.", "Our DFT code, r²SCANh relaxation (3 atoms, 5×5×5 k-mesh, 4 steps): 60 s on 16 vCPUs (Intel Xeon).", "Our DFT code, r²SCAN single point with band energies, 3 runs (3 atoms, 7×7×7 k-mesh): from 5 s (bands at 11 k-points) to 9 s (bands at 72 k-points) on 4 vCPUs (Intel Xeon), summing to 19 s.", "Our DFT code, r²SCANh single point with band energies (3 atoms, 6×6×6 k-mesh, bands at 1 k-point): 8 s on 16 vCPUs (AMD EPYC).", "Together these used 45 vCPU-minutes."]}}